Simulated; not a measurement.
{"formula": "ScNiAs", "space_group": "F-43m", "property": "effective masses", "method": {"name": "r²SCAN without spin–orbit coupling or phonons, as the bare bands' conductivity masses, averaged over each edge's carriers at 300 K", "program": "The DFT code and BoltzTraP2 26.3.1", "known_error": "We have no test on the edges of a gap that may lie between d levels, whose masses depend strongly on the functional."}, "notes": ["The distance to the next band is the least at one k-point, among the states within 0.1 eV of the edge.", "Spin–orbit coupling splits a degenerate valence top, and in our tests on nine cubic crystals made the holes' density-of-states mass 1.8 times lighter."], "caution": "The crystal's structure or ground state is in some doubt; see the notes after the results.", "values": {"electron_mass_mₑ": 0.86, "electron_density_of_states_mass_mₑ": 3.8, "effective_density_of_conduction_states_at_300_K_per_cm3": 1.9e+20, "conduction_bottom_at": "X", "distance_to_the_next_conduction_band_eV": 1.59, "hole_mass_mₑ": 0.38, "hole_density_of_states_mass_mₑ": 1.2, "effective_density_of_valence_states_at_300_K_per_cm3": 3.1e+19, "valence_top_at": "Γ", "distance_to_the_next_valence_band_eV": 0.0}, "structure": {"cell": {"a": 5.793}, "sites": [["Sc", "4a", 0, 0, 0], ["Ni", "4c", 0.25, 0.25, 0.25], ["As", "4b", 0.5, 0.5, 0.5]], "relaxed_in": "r²SCAN", "starting_structure": "a calculated one from the Open Quantum Materials Database"}, "ground_state": {"method": "r²SCAN", "program": "dft", "energy_above_hull_meV_per_atom": 7, "magnetic_order": "none"}, "notes_on_the_results": {"notes": ["Three bands meet at the valence top, to within 5 meV.", "The remaining notes are on the crystal's structure and ground state.", "The crystal lies 7 meV per atom above another structure of this formula, one built by analogy with a form of ScNiP, in space group Pnma.", "At its size, the gap in r²SCAN is typically 20 to 40% too narrow, by our tests, and can be under half the real one."]}, "run_times": {"this_property": ["r²SCAN single point with band energies, 7 runs (3 atoms, 432 k-points): from 6 s (bands at 2 k-points) to 20 s (bands at 320 k-points) on 4 vCPUs (Intel Xeon), summing to 88 s.", "BoltzTraP2, band interpolation and Boltzmann transport (3 atoms, 4 bands, 603 irreducible k-points): 45 s on 4 vCPUs (AMD EPYC).", "Together these used 8.9 vCPU-minutes."]}}